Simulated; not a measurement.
{"formula": "Ca2ScSbO6", "space_group": "P2_1/c", "property": "point defect", "of": {"defect": "Zr on Sc's site"}, "method": {"name": "HSE06 supercell at one k-point, with the atoms held where r²SCAN left them after a search in PBEsol, and corrected for its size", "program": "VASP 6.6.1, with our DFT code for the band gap and the permittivities, and pydefect 0.10.1 for the correction", "known_error": "Twenty donors' levels were 0.13 eV from measured ones on average, but the eight deeper than 0.1 eV were 0.3 off and the worst 1.2."}, "notes": ["Charges from +1 to −1 were calculated, in a supercell of 80 atoms whose images lie 11.0 Å apart. There, at one mean-value k-point, away from Γ, VASP relaxed twelve defect structures with PBEsol, and then, with r²SCAN, the best at each charge that the defect held. A relaxation stops, often at its first step in the second functional, once it is predicted to gain under 4 meV more in the first or 8 meV in the second, and that gain is counted. One that runs out of steps may have up to 50 meV left. The size correction (after Kumagai and Oba) uses a static permittivity of 16 to 21 by axis.", "Where Zr has a partly filled d or f shell, its levels are less sure, since its structures and spins come from semilocal functionals, and a hybrid too can misplace such a shell.", "Each charge's spin was chosen at a k-point that splits degenerate levels, and in PBEsol unless another came close there, so a higher one may be the true one. Only the nearest neighbours are listed, so longer bonds may be left out.", "The remaining notes are on the crystal's structure and ground state.", "The gap in r²SCAN is typically 20 to 30% too narrow, by our tests."], "caution": "Some of these results are doubtful; see the notes after them.", "structure": {"cell": {"a": 5.49, "b": 5.643, "c": 9.582, "beta": 124.96}, "sites": [["Ca", "4e", 0.2624, 0.05, 0.7497], ["Sc", "2a", 0, 0, 0], ["Sb", "2d", 0.5, 0, 0.5], ["O", "4e", 0.1615, 0.0329, 0.2574], ["O", "4e", 0.2583, 0.6974, 0.049], ["O", "4e", 0.3582, 0.211, 0.0519]], "relaxed_in": "r²SCAN", "starting_structure": "a calculated one from the Materials Project"}, "values": {"host_band_gap_eV": 5.78, "stable_charges": null, "transition_levels": [{"charges": "+1/-1", "above_valence_band_eV": null, "below_conduction_band_eV": null}]}, "ground_state": {"method": "r²SCAN", "program": "our DFT code", "energy_above_hull_meV_per_atom": 0, "magnetic_order": "none"}, "notes_on_the_results": {"notes": ["VASP then ran HSE06 on four of the defect's structures and on the perfect cell, with the atoms held. Those are the states that were stable in r²SCAN or might become so, with any other spin that lay lowest in PBEsol but that neither of the two could hold, and the hybrid hasn't tested any other charge. The valence-band top is the perfect cell's highest level, moved by r²SCAN's step from its k-point to the true top, and the gap of 5.8 eV is HSE06's by our DFT code. These values leave out spin–orbit coupling, which hardly changes the ground state's gap.", "As the Fermi level rises through the gap, the defect's charge seems to go from +1 to −1. (+1/−1) isn't settled: at a charge of 0, the study in r²SCAN, with self-interaction taken out, traps its electron, and the hybrid binds it less than that study does, and by under 0.6 eV if at all, on a structure from that study. Whatever that state's energy, the charges +1 and −1 cross 4.94 eV above the valence-band top and 0.85 eV below the conduction-band bottom, so the donor level is at least that deep. The charge of −1 may not be stable at all, since the state at a charge of 0 may lie lower.", "Counting from the valence-band top, the study from r²SCAN's energies, in the same gap, has (+1/0) at 4.87 eV; (0/−1) at 4.89 eV. That study's energy at a charge of 0 isn't plain r²SCAN's, whose self-interaction tends to spread a carrier. The trapped electron's energy is taken from its orbital, as calculated in the same structure without that carrier. Not all of that study's levels are settled.", "At a charge of +1, it has 6 O at 2.09 Å, where Sc had 6 O at 2.10 Å. At a charge of −1, it has 6 O at 1.94 to 2.12 Å, where Sc had 6 O at 2.10 Å.", "With self-interaction taken out, the study in r²SCAN traps an electron 0.91 eV from the conduction-band bottom, at a charge of 0. Methods can differ by half an eV or more on such a carrier, even on one structure.", "These further numbers aren't settled. A state at a charge of 0 isn't counted, since a carrier is bound less than in r²SCAN with its self-interaction taken out. If it is counted, then by HSE06's own states, at +1, 0 and −1, the metastable (+1/0) lies 0.44 eV below the conduction-band bottom.", "HSE06 often makes so wide a gap too narrow, by a few tenths of an eV or, in the widest, by over 2 eV, so levels may lie further from one edge or both than is given, and one just inside the true gap may be missed."]}, "run_times": {"this_property": ["Our DFT code, r²SCAN single point (20 atoms, 36 k-points): 13 s on 4 vCPUs (AMD EPYC).", "Our DFT code, HSE06 single point with band energies (20 atoms, 24 k-points, bands at 1 k-point): 56 s on 16 vCPUs (AMD EPYC).", "Our DFT code, r²SCAN single point with band energies (20 atoms, 72 k-points, bands at 4 k-points): 20 s on 4 vCPUs (AMD EPYC).", "Our DFT code, r²SCAN DFPT Γ-point phonons, permittivity and Born charges with their ground state (20 atoms, 36 k-points, further k-points of its own for the field's response): 42 s on 16 vCPUs (AMD EPYC).", "pydefect, finite-size charge corrections, 17 runs: 2 to 4 s each on 4 vCPUs, summing to 43 s.", "Its runs, timed or not, include those on the perfect crystal, and the semilocal search for the defect's structures."]}}